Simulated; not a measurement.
{"formula": "Ni2RuRh2", "space_group": "P-3m1", "property": "optical response and colour of a metal", "method": {"name": "r²SCAN", "program": "dft", "known_error": "In our tests on 21 metals, its reflectance near 633 nm missed the measured one by 4 percentage points in the median, but by 19 to 28 in copper, TiN and AuAl₂, and in an earlier test by 38 in VN."}, "notes": ["The spectrum is that of independent particles, without local fields or spin–orbit coupling. The free electrons' damping isn't calculated, but taken as 0.1 eV. The transitions between bands are smeared by 0.1 eV, and their lifetimes, which would smooth peaks and dips, are left out.", "A reflectance is a flat surface's at normal incidence, and the colour is that of its mirror reflection in daylight. They and ε are means over polarisations. The film is free-standing and has that mean ε, and the sunlight is AM1.5G. The sphere is far smaller than the wavelength, and a value for a range is a mean over photon energy.", "These are the figures of the magnetic order that is given, and can change much with that order. The plasma energy and colour can be far off if the moments are false.", "The lowest plasmon is taken as the first energy at which ε₁ rises through zero with an ε₂ under 2, or under 5 if that zero is sharp. The strongest peak of energy loss can lie far higher. Over 8 eV ε₁ often grazes zero, so the plasmon can be many eV wide, and another zero could have counted. Its energy hasn't been tested against measurement.", "The remaining notes are on the crystal's structure and ground state.", "r²SCAN can give a metal moments that are too large, or that the real one lacks, and can choose the wrong order."], "structure": {"cell": {"a": 2.638, "c": 10.491}, "sites": [["Ni", "2d", "1/3", "2/3", 0.4082], ["Ru", "1a", 0, 0, 0], ["Rh", "2d", "1/3", "2/3", 0.7927]], "relaxed_in": "r²SCAN", "starting_structure": "a calculated one from the Alexandria database"}, "values": {"unscreened_plasma_energy_of_free_electrons_eV": 6.01, "least_unscreened_plasma_energy_over_polarisations_eV": 4.12, "polarisation_of_plasmon_and_onset": "across c", "lowest_plasmon_eV": 9.64, "interband_onset_eV": null, "reflectance_percent": {"450 nm": 75, "550 nm": 78, "633 nm": 79, "650 nm": 80}, "permittivity_at_633_nm": {"ε1": -31, "ε2": 32}, "interband_ε2": {"0.5 eV": 184, "0.75 eV": 119, "1 eV": 91, "1.25 eV": 74, "1.5 eV": 54, "2 eV": 30, "3 eV": 15, "5 eV": 4.6}, "plasmonic_quality_−ε1/ε2_at_633_nm": 0.97, "colour_CIELAB": {"L*": 91, "a*": 1, "b*": 2, "C*": 2}, "sunlight_absorbed_by_an_opaque_piece_percent": 20, "daylight_through_a_10_nm_film_percent": 11, "width_of_hyperbolic_range_eV": 0.0, "absorption_of_a_small_sphere_in_water_um2_per_um3": {"400 to 700 nm": 7.2, "700 to 1350 nm": 1.6}, "mean_interband_ε2_from_800_to_2500_nm": 98}, "ground_state": {"method": "r²SCAN", "program": "dft", "energy_above_hull_meV_per_atom": 98, "magnetic_order": "antiferromagnetic"}, "notes_on_the_results": {"notes": ["The free electrons' plasma energy is 6.01 eV (6.8 across c and 4.1 along c). The plasmon is given for light polarised across c, where the crystal conducts best. With the transitions between bands, the lowest plasmon lies at 9.64 eV, where that polarisation's ε₁ rises through zero and ε₂, with the free electrons' part, is 1.8.", "For light polarised across c, the ε₂ of the transitions between bands is already over 1 at 0.3 eV, the lowest energy that is looked at, so no onset is given. A clear window, in which it stays under 1 just above the plasmon, is looked for only where the plasmon lies under 5 eV.", "At 633 nm, depending on the polarisation, it reflects 80% across c and 78% along c, a contrast of 3 points by the unrounded values.", "The absorption of a small sphere of it in water has no strong, clear peak between 0.5 and 5 eV, but rises to 91 μm² per μm³ by 5 eV. The sphere's plasmon needs ε₁ near −3.5 and a small ε₂."]}, "run_times": {"this_property": ["r²SCAN single point with independent-particle optics (10 atoms, 900 k-points, 186 bands, k·p interpolation between the k-points, spin-polarised): 2.8 min on 16 vCPUs (Intel Xeon)."]}}